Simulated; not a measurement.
{"property": "migration barrier of a dopant or an impurity", "host": "GaSb", "host_structure": "zinc-blende", "guest": "Co", "defect": "interstitial Co", "charge": 1, "unpaired_electrons": 2, "choice_of_charge": "A rough first look in r²SCAN tried the charges +2, +1 and 0, and set aside +2, for which it had no lowest form that held its carriers. This one was taken as the lowest of the rest over part of the gap. It needn't be the stable one at a given Fermi level.", "definition": "The highest point of the lowest path that was found on which the guest can travel without end in at least one direction, counted from the defect's lowest form (a form is a relaxed local minimum), at a fixed charge and spin. As for diffusion in equilibrium, the path needn't pass through that form, though a guest that starts there has to get out of it first. The guest may take a host atom's site while that atom stays beside it (within 3.3 Å for the lowest form, unless the path has a lower one, and about 4.7 Å on the way, or 0.3 Å more in the larger cell). It leaves out the energy to form the defect, and any trapping at others.", "method": "Plane-wave PAW DFT in our DFT code, on the host's r²SCAN lattice, with the supercell fixed and all atoms free. Forms were relaxed from many starts and joined by climbing-image elastic bands, in r²SCAN at 420 eV, in 64 sites with 2×2×2 k-points. The search then went on from its low forms and hops in 128 sites with one mean-value k-point. In all it took 69 relaxations and 22 bands in r²SCAN. r²SCAN's barrier is from single points on the deciding structures, at 520 eV with 2×2×2 k-points. HSE06's adds to each of those the change from r²SCAN to HSE06 in the 64-site cell, where both relaxed the forms and the bands. HSE06 had no search of its own. The number of unpaired electrons was held, and a path on which it changes could be lower. A charged cell has a uniform background, and no correction, which would nearly cancel in a barrier. There is no zero-point, thermal, spin–orbit or added dispersion term.", "known_errors": "Against measured barriers of interstitials, r²SCAN missed 13 in covalent semiconductors, mostly silicon, by 0.11 eV on average (at worst 0.75 too low); 5 of H, Li and He in TiO₂, SnO₂ and In₂O₃ by 0.42 eV on average (at worst 1.15 too low); and 10 loosely measured ones, most in nitrides, by 0.43 eV on average (at worst 1.15 too low). HSE06 did about as well. None was of a halogen or in HfO₂, ZrO₂ or Al₂O₃, and a measured barrier can include trapping or be along a harder direction. The search can miss a lower form or path. A second one, with other random starts and twice the effort, moved 3 of 97 barriers by over 0.1 eV. VASP, on the same structures, came within 0.02 eV of 18 r²SCAN barriers of closed-shell defects in hosts with a gap, on average, and 0.11 at worst.", "doubts": ["Some of these results are doubtful; see the notes after them."], "migration_barrier_eV": {"r2SCAN": 0.43, "HSE06": null}, "r2SCAN_barrier_is_for_travel": "in all three dimensions", "why_null": {"HSE06": "The runs for its lowest form or its highest saddle gave no result."}, "directions": {"about": "These are r²SCAN's as relaxed, and those by extent count from form A. Directions and planes are in the conventional cell, and stand for their equivalents, which together may span more dimensions than one path does. All but the lowest had a lighter search, and so are upper bounds.", "r2SCAN_barriers_by_extent_of_travel_eV": {"in all three dimensions": 0.42}}, "path": {"about": "Structures and energies here are r²SCAN's as relaxed, before the final single points, and energies count from form A. A letter stands for all of a form's copies by symmetry, and a hop may be taken either way. Up to five of the lowest forms are listed, with those on the path. Other atoms than those named may lie well off their sites.", "forms": {"A": {"r2SCAN_energy_eV": 0.0, "is": "Co between the sites. Nearest to the guest are 4 Ga at 2.66 to 2.72 Å and 6 Sb at 3.05 to 3.11 Å."}, "B": {"r2SCAN_energy_eV": 0.16, "is": "Co between the sites. Nearest to the guest are 3 Ga at 2.49 to 2.63 Å and 3 Sb at 2.60 to 2.64 Å."}, "C": {"r2SCAN_energy_eV": 0.37, "is": "Co between the sites. Nearest to the guest are 4 Sb at 2.70 to 2.73 Å and 6 Ga at 3.04 to 3.12 Å."}, "D": {"r2SCAN_energy_eV": 0.56, "is": "Co on a site of Ga, with a displaced Ga atom 2.4 Å from it. Nearest to the guest are 1 Ga at 2.38 Å and 4 Sb at 2.58 to 2.60 Å."}}, "hops": [{"hop": 1, "between": ["A", "B"], "largest_moves": "Co by 1.3 Å", "r2SCAN_energies_along_it_eV": [0.0, 0.08, 0.27, 0.16, 0.15]}, {"hop": 2, "between": ["B", "B"], "largest_moves": "Co by 2.2 Å", "r2SCAN_energies_along_it_eV": [0.16, 0.27, 0.42, 0.36, 0.17, 0.15], "is_the_highest": true, "its_moments_or_occupations_change_on_the_way": true}], "a_sequence_of_hops_that_repeats": [1, 2, 1], "at_the_highest_saddle": "Nearest to the guest are 1 Ga at 2.55 Å, 2 Sb at 2.58 to 2.61 Å, 2 Sb at 2.83 to 2.96 Å and 2 Ga at 3.05 to 3.09 Å."}, "r2SCAN_as_relaxed_by_sites_in_the_supercell_eV": {"64": 0.43, "128": 0.42, "64, for the larger cell's form and saddle": 0.43}, "structures": {"about": "The cells are the host's r²SCAN ones. The atoms are those within 4.5 Å of the guest, in Å from it, as r²SCAN relaxed them. The saddle needn't lie beside the lowest form.", "space_group": "F-43m (216)", "conventional_cell_ang": [[6.132, 0.0, 0.0], [0.0, 6.132, 0.0], [0.0, 0.0, 6.132]], "supercell_ang": [[0.0, 12.265, 12.265], [12.265, 0.0, 12.265], [12.265, 12.265, 0.0]], "lowest_form": ["Co 0.00 0.00 0.00", "Ga 1.52 -1.56 1.53", "Ga 1.51 1.53 -1.57", "Ga -1.59 1.54 1.53", "Ga -1.59 -1.56 -1.57", "Sb 3.05 -0.01 -0.02", "Sb -0.04 -0.01 3.06", "Sb -0.04 3.06 -0.02", "Sb -0.04 -3.09 -0.02", "Sb -0.04 -0.01 -3.09", "Sb -3.11 -0.01 -0.02"], "highest_saddle": ["Co 0.00 0.00 0.00", "Ga -0.06 2.55 0.09", "Sb -1.74 1.06 -1.58", "Sb 1.59 1.11 1.75", "Sb 1.43 -1.97 -1.44", "Sb -1.57 -1.96 1.57", "Ga 3.02 -0.46 0.11", "Ga -0.11 -0.46 -3.05", "Ga -0.05 -0.45 3.18", "Ga -3.20 -0.48 0.03", "Ga -0.08 -3.57 0.07"]}, "notes_on_the_results": {"doubts": ["The search reached its limit of time before it had tried every likely hop, so a lower path is likelier than usual."]}, "warnings_in_any_run_including_those_set_aside": {"cutoff_below_recommended": "The cutoff of 420 eV is below the recommended 500 eV.", "changed_orbitals": "An atom's p, d or f electrons moved to other orbitals or atoms between two SCF runs.", "neb_electronic_states": "The barrier may be based on energies from two different electronic states.", "neb_end_point": "The last end point has a residual force of 0.0816 eV/Å, so the barrier from this end point is underestimated.", "barrier_in_doubt": "The barrier may be inaccurate."}, "run_times": ["a first look at one charge, with several r²SCAN relaxations side by side, in our DFT code (65 atoms): 3,197 s on 16 vCPUs (AMD EPYC).", "a stretch of the search, which is many r²SCAN relaxations and elastic bands, in our DFT code, 7 runs (65 to 129 atoms): 1,694 to 8,039 s each on 32 vCPUs (AMD EPYC).", "r²SCAN single point, in our DFT code, 4 runs (65 atoms): 43 to 235 s each on 16 vCPUs (AMD EPYC).", "r²SCAN single point, at the higher cutoff and on the finer mesh, in our DFT code, 4 runs (129 atoms): 601 to 1,386 s each on 16 vCPUs (AMD EPYC).", "relaxations in r²SCAN and then in HSE06, in our DFT code, 2 runs (65 atoms): 496 to 654 s each on 16 vCPUs (AMD EPYC).", "relaxations in r²SCAN and then in HSE06, in our DFT code, 2 runs (65 atoms): 723 to 1,217 s each on 32 vCPUs (AMD EPYC).", "elastic bands in r²SCAN and then in HSE06, with their ends' relaxations, in our DFT code, 4 runs (65 atoms): 2,810 to 4,657 s each on 32 vCPUs (AMD EPYC, Intel Xeon)."]}